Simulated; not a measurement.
{"formula": "Bi6MgO4(PO4)4", "space_group": "P-1", "property": "refractive index and optical absorption", "method": {"name": "r²SCAN by independent particles, moved to HSE06's gap, without excitons, local fields, phonons or spin–orbit coupling", "program": "dft", "known_error": "In our tests on 54 crystals with direct gaps over 1.2 eV, it missed the refractive index measured below the gap by 3% on average, while Abbe numbers were about a quarter too high, and absorption near the edge was often only half the measured."}, "notes": ["If p, d or f levels of Bi form a band edge, spin–orbit coupling mixes them, which can brighten a weak or forbidden transition, though not one that parity forbids, and can shrink the spread between polarisations.", "The onsets share the error of HSE06's gap. In our tests on 56 compounds of Tl, Pb or Bi, HSE06 without spin–orbit coupling missed the measured gap by 0.5 eV on average, and was usually too wide.", "Coordinates of k are in the reciprocal axes of the conventional cell.", "The remaining notes are on the crystal's structure and ground state.", "With spin–orbit coupling a gap in r²SCAN is usually too narrow, so it needn't be nearer the real one than the gap without."], "caution": "Some of these results are doubtful; see the notes after them.", "values": {"refractive_index_at_long_wavelengths": 2.02, "electronic_permittivity": 4.08, "refractive_index_at_589_nm": 2.06, "refractive_index_at_589_nm_by_polarisation": {"at 31° from a": 2.03, "at 49° from b": 2.08, "at 19° from c": 2.09}, "birefringence_at_long_wavelengths": 0.05, "birefringence_at_589_nm": 0.056, "abbe_number": 32, "onset_of_direct_absorption_at_1_per_μm_eV": 4.9, "onset_above_band_gap_eV": 0.15, "onset_of_direct_absorption_at_10_per_μm_eV": 5.22, "direct_absorption_at_589_nm_per_μm": 0, "efficiency_of_an_ideal_solar_cell_0.5_μm_thick_by_direct_absorption_percent": 0.0}, "structure": {"cell": {"a": 6.863, "b": 7.425, "c": 9.189, "alpha": 106.62, "beta": 95.67, "gamma": 110.24}, "sites": [["Bi", "2i", 0.1823, 0.7138, 0.6843], ["Bi", "2i", 0.342, 0.1398, 0.5048], ["Bi", "2i", 0.4301, 0.7791, 0.0835], ["Mg", "1a", 0, 0, 0], ["P", "2i", 0.0628, 0.2697, 0.7697], ["P", "2i", 0.3494, 0.3938, 0.2395], ["O", "2i", 0.0647, 0.8085, 0.4002], ["O", "2i", 0.0667, 0.8209, 0.1235], ["O", "2i", 0.1302, 0.2263, 0.2248], ["O", "2i", 0.1439, 0.5061, 0.8328], ["O", "2i", 0.2509, 0.2001, 0.7575], ["O", "2i", 0.3105, 0.9281, 0.9096], ["O", "2i", 0.3476, 0.6055, 0.3178], ["O", "2i", 0.3863, 0.3666, 0.0747], ["O", "2i", 0.4492, 0.9734, 0.6342], ["O", "2i", 0.4727, 0.6289, 0.6585]], "relaxed_in": "r²SCAN", "starting_structure": "a calculated one from the Open Quantum Materials Database"}, "ground_state": {"method": "r²SCAN", "program": "dft", "energy_above_hull_meV_per_atom": 4, "magnetic_order": "none"}, "notes_on_the_results": {"notes": ["Every transition is moved up by 0.81 eV, which makes the least direct gap 4.86 eV, as in HSE06. The band gap in HSE06 is 4.75 eV, and without phonons nothing is absorbed between the two.", "The transition across r²SCAN's least direct gap, at a point near k = (−0.31, 0.26, 0.08), is weak: its Kane energy 2|p|²/m is 0.11 eV, as a mean over polarisations. The first transition at that point whose mean Kane energy is 1 eV or more lies 1.30 eV higher.", "Some polarisation reaches 1 per μm at 4.88 eV, and at 4.97 eV all of them do, a spread of 0.10 eV. The first polarisation lies at 22° from c and the last at 25° from a, 86° apart.", "Up to 12 eV, the mean ε₂, smoothed by 0.1 eV, has a peak of 6.7 at 8.0 eV.", "Spin–orbit coupling, which is left out, narrows the least direct gap by 0.48 eV, and may move the onsets by as much.", "The remaining notes are on the crystal's structure and ground state.", "Without spin–orbit coupling, a wide gap in r²SCAN of an oxide of Bi is typically within about 10% of the measured edge of absorption."]}, "run_times": {"this_property": ["HSE06 single point with band energies (31 atoms, 18 k-points, bands at 9 k-points): 43 s on 16 vCPUs (AMD EPYC).", "r²SCAN single point with independent-particle optics (31 atoms, 48 k-points, 210 bands, k·p interpolation between the k-points): 52 s on 16 vCPUs (AMD EPYC).", "r²SCAN single point with independent-particle optics (31 atoms, 48 k-points, 1 k-point for the optics, 53 empty bands): 19 s on 16 vCPUs (AMD EPYC).", "Together these used 30 vCPU-minutes."]}}